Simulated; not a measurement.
{"formula": "CsIO3", "space_group": "R3m", "property": "surface energy and band edges", "of": {"face": "(1 0 -1 1)", "terminations": ["half a plane of Cs, with O at 0.46 Å beneath it as cut", "half a plane of Cs, with 2 O at 2.26 Å beneath it as cut"]}, "method": {"name": "r²SCAN on a slab", "program": "dft"}, "notes": ["The cut leaves half of one plane on each side, and a face that ends in a whole plane can have very different values.", "The cut breaks 27.3 Cs–O (3.23 to 3.47 Å) bonds per nm², for the two new faces together.", "The slab's two sides differ, so its energy and stress are their means, and any pair of numbers is in the order of the terminations.", "The slab is bare and stoichiometric. A learned potential (PET-OMat) chose its cut.", "The values leave out spin–orbit coupling.", "The remaining notes are on the crystal's structure and ground state.", "The gap in r²SCAN is typically 20 to 30% too narrow, by our tests.", "With spin–orbit coupling a gap in r²SCAN is usually too narrow, so it needn't be nearer the real one than the gap without."], "caution": "Some of these results are doubtful; see the notes after them.", "values": {"mean_surface_energy_J_per_m2": null, "ionisation_energy_eV": null, "electron_affinity_eV": null}, "structure": {"cell": {"a": 6.632, "c": 8.122}, "sites": [["Cs", "3a", 0, 0, 0], ["I", "3a", 0, 0, 0.4823], ["O", "9b", 0.1399, 0.8601, 0.3787]], "relaxed_in": "r²SCAN", "starting_structure": "a calculated one from the Open Quantum Materials Database", "slab": {"atoms": 50, "thickness_A": 23.4, "surface_cell": {"a": 6.63, "b": 6.63, "gamma": 90.0}}}, "ground_state": {"method": "r²SCAN", "program": "dft", "energy_above_hull_meV_per_atom": 0, "magnetic_order": "none"}, "notes_on_the_results": {"notes": ["Those differ slightly, which adds to the error of any difference between the runs, and can by itself fail a check.", "As cut, the slab has an electric field inside, from a polar cut or from charge that passes between its sides, and it wasn't relaxed. Another termination of this face needn't have one. Such a field tilts a slab's levels, and makes its energy depend on its thickness. So its figures are unreliable, and none is given as a value."], "on_the_method": {"known_error": "None applies, since it gives no value."}}, "run_times": {"this_property": ["The learned potential PET-OMat, first guess at the structure, which DFT may not use (5 atoms): 8 s on 4 vCPUs (AMD EPYC).", "The learned potential PET-OMat, screening and relaxations of candidate slabs, 5 runs (at most 128 atoms): from 44 s (1 face) to 6.6 min (12 faces) on 16 vCPUs (AMD EPYC), summing to 11 min.", "r²SCAN relaxation in a fixed cell, 2 runs (12 k-points, cell with vacuum, 5 steps): 29 s (25 atoms) and 33 s (35 atoms) on 16 vCPUs (Intel Xeon).", "r²SCAN single point, 13 runs: from 20 s (25 atoms, 20 k-points, cell with vacuum) to 7.7 min (80 atoms, 45 k-points, cell with vacuum) on 16 vCPUs (Intel Xeon), summing to 24 min.", "r²SCAN single point, 11 runs: from 10 s (5 atoms, 144 k-points) to 3.0 min (5 atoms, 1,944 k-points) on 4 vCPUs (Intel Xeon), summing to 9.3 min.", "r²SCAN single point with band energies (35 atoms, 20 k-points, bands at 29 k-points, cell with vacuum): 73 s on 16 vCPUs (Intel Xeon).", "r²SCAN single point with band energies, 2 runs (5 atoms, bands at 1 k-point): 6 s (54 k-points) and 8 s (80 k-points) on 4 vCPUs (Intel Xeon).", "HSE06 single point, 2 runs: 6 s (5 atoms, 54 k-points) and 26 s (25 atoms, 6 k-points, cell with vacuum) on 16 vCPUs (Intel Xeon).", "r²SCAN single point, 2 runs (25 atoms, cell with vacuum): 48 s (25 k-points) and 1.8 min (144 k-points) on 16 vCPUs (Intel Xeon).", "Together these used 12 vCPU-hours.", "These runs were for 7 cuts of its faces together."]}}